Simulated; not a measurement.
{"formula": "InAl3As4", "space_group": "P-43m", "property": "Raman spectrum", "method": {"name": "harmonic modes at Γ, from force constants, Born charges and Raman tensors by perturbation theory in r²SCAN, with Placzek's formula for a powder's areas at 532 nm and 300 K, off resonance", "program": "The DFT code, with our own scripts for the modes, their symmetries and their areas", "known_error": "In our tests on 40 insulators, half of 110 measured Raman lines were met within 1.4%, and nine in ten within 7%; the line of largest area was the one that is measured strongest in 8 of 10 crystals (whose spectra we took from memory), and no efficiency was set against a measured one."}, "notes": ["Strongest means of largest area. Widths aren't calculated, and a narrow line may stand taller.", "The remaining notes are on the crystal's structure and ground state.", "The gap in r²SCAN is typically 20 to 30% too narrow, by our tests."], "caution": "Some of these results are doubtful; see the notes after them.", "structure": {"cell": {"a": 5.78}, "sites": [["In", "1a", 0, 0, 0], ["Al", "3c", 0, 0.5, 0.5], ["As", "4e", 0.2606, 0.2606, 0.2606]], "relaxed_in": "r²SCAN", "starting_structure": "an ordered model of a disordered alloy, made by putting other elements into a structure from the Materials Project or the Crystallography Open Database and relaxing it with the learned potential PET-OMat"}, "values": {"lines_allowed_by_symmetry": 6, "strongest_line_cm-1": 213, "strongest_line_percent_of_area": 32, "strongest_line_efficiency_1e-9_per_cm_per_sr": 850, "total_efficiency_1e-9_per_cm_per_sr": 2700, "lines": [{"frequency_cm-1": 76, "symmetry": "T2", "area_percent_of_strongest": 81, "kinetic_energy_and_motion": "As 50%, In 37%"}, {"frequency_cm-1": 212, "symmetry": "E", "area_percent_of_strongest": "<1", "kinetic_energy_and_motion": "As 100%"}, {"frequency_cm-1": 213, "symmetry": "A1", "area_percent_of_strongest": 100, "kinetic_energy_and_motion": "As 100%; stretches In–As"}, {"frequency_cm-1": 221, "symmetry": "T2", "area_percent_of_strongest": 84, "kinetic_energy_and_motion": "As 60%, In 39%; stretches In–As"}, {"frequency_cm-1": 346, "symmetry": "T2", "area_percent_of_strongest": 42, "kinetic_energy_and_motion": "Al 74%, As 26%; stretches Al–As"}, {"frequency_cm-1": 368, "symmetry": "T2", "area_percent_of_strongest": 8, "kinetic_energy_and_motion": "Al 96%; stretches Al–As"}], "optical_modes_by_where_symmetry_allows_them": {"Raman": "A1 + E", "Raman and infrared": "4T2", "neither Raman nor infrared": "2T1"}, "mean_electronic_permittivity": 8.98}, "ground_state": {"method": "r²SCAN", "program": "dft", "energy_above_hull_meV_per_atom": 11, "magnetic_order": "none"}, "notes_on_the_results": {"notes": ["The line at 221 cm⁻¹ is 84% as strong as the strongest, so a small error could make them change places.", "With a least direct gap of only 1.88 eV in r²SCAN, the Raman strengths are rough, and in our test a gap of 1.2 eV gave ZnO the wrong strongest line. They grow fast as a gap narrows, so any error in the gap shows in them, and a laser of 2.33 eV that is near the real gap, or above it, gives other strengths, by resonance.", "Polar modes are given at their transverse frequencies, with only the Raman area that is scattered within about 15 cm⁻¹ of those. Their longitudinal and oblique waves scatter at other frequencies, up to 382 cm⁻¹, and are left out of the lines, the total and the shares.", "A separate calculation of its harmonic spectrum, by frozen waves, found no imaginary mode at its own wavevectors."]}, "run_times": {"this_property": ["r²SCAN DFPT Γ-point phonons, permittivity and Born charges with their ground state (8 atoms, 5×5×5 k-mesh, 5×5×5 k-mesh for the density and further k-points of its own for the field's response): 29 s on 16 vCPUs (AMD EPYC).", "r²SCAN DFPT Raman tensors and χ⁽²⁾ with their ground state (8 atoms, 4×4×4 k-mesh, 7×7×7 k-mesh for the density and further k-points of its own for the field's response): 2.2 min on 16 vCPUs (AMD EPYC).", "Together these used 43 vCPU-minutes."]}}